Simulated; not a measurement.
{"formula": "BaMgF4", "space_group": "Cmc2_1", "property": "the elastic constants, and the bulk, shear and Young's moduli", "method": {"name": "small strains, starting from the crystal as relaxed in r²SCAN+D4", "program": "our DFT code", "run_in": "r²SCAN+D4", "as_run": ["Our DFT code strained the relaxed crystal, in r²SCAN+D4."], "by_quantity": ["bulk modulus: r²SCAN+D4, Hill's mean"], "in_general": "The cell is strained slightly along each independent direction, its atoms are relaxed, and the elastic constants are read from the stresses, in the ground state's own method and magnetic order. The moduli are Hill's means for a dense polycrystal at 0 K. They say how a perfect crystal gives at first, and nothing of when it yields or breaks. Our DFT code, VASP or ABINIT gives the forces and stresses, and our own scripts fit the constants to them. Outside our DFT code they also relax the atoms, and they correct VASP's stress for its cutoff."}, "notes": ["Our DFT code strained the relaxed crystal, in r²SCAN+D4."], "structure": {"cell": {"a": 4.12, "b": 14.418, "c": 5.804}, "sites": [["Ba", "4a", 0, 0.1475, 0], ["Mg", "4a", 0, 0.4137, 0.0355], ["F", "4a", 0, 0.0791, 0.5435], ["F", "4a", 0, 0.3037, 0.2342], ["F", "4a", 0, 0.3321, 0.7713], ["F", "4a", 0, 0.4759, 0.3439]], "relaxed_in": "r²SCAN+D4", "starting_structure": "a measured one from the Crystallography Open Database"}, "values": {"bulk_modulus_in_GPa": 61, "shear_modulus_in_GPa": 35, "Young's_modulus_in_GPa": 87}, "notes_on_the_results": {"notes": ["Elastic constants in GPa (atoms relaxed under strains of about 1%, x along a and y in the plane of a and b): C₁₁ = 144, C₁₂ = 34.8, C₁₃ = 67.2, C₂₂ = 82.0, C₂₃ = 26.4, C₃₃ = 103, C₄₄ = 25.3, C₅₅ = 56.8, C₆₆ = 33.5.", "A polycrystal, by Hill's mean: bulk modulus 61.3 GPa, shear modulus 34.6 GPa, Young's modulus 87.4 GPa, Poisson's ratio 0.26.", "A scan of these strained cells with the program dftd4 found no sharp step in D4."]}, "run_times": {"this_calculation": ["Our DFT code, r²SCAN+D4 relaxation in a fixed cell for the elastic constants, 7 runs (12 atoms, 135 k-points): from 10 s (4 steps) to 55 s (7 steps) on 16 vCPUs, summing to 3.3 min.", "dftd4, D4 dispersion coefficients under strain (12 atoms): 1 s on 4 vCPUs (AMD EPYC).", "Together these used 53 vCPU-minutes."]}}